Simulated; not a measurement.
{"property": "XPS core-level shifts at a defect", "host": "α-quartz SiO₂", "formula": "SiO2", "space_group": "P3_221", "defect": "P on a site of O", "symbol": "P_O(-1)", "charge": -1, "series": ["Core-level shifts of P in α-quartz SiO₂", "Core-level shifts of the host's atoms around a guest on a site of O in α-quartz SiO₂"], "method": "Every value is calculated by DFT, and not measured, in the plane-wave PAW program VASP 6.6.1. The cell has 144 sites, on a lattice from r²SCAN in our DFT code, with one mean-value k-point, a cutoff of 410 eV and the PAW files O, P_GW and Si_GW. The start is the lowest state of this charge in an earlier search of many sites, shapes and spins, in r²SCAN and HSE06. Its relaxation is in the meta-GGA r²SCAN, as a closed shell. That state's bonds, charges and core levels are used to choose at most three atoms, within 5.5 Å of the defect. On that structure, r²SCAN, the screened hybrid HSE06 and the GGA PBEsol give each one's binding energy as the difference of two total energies (ΔSCF), without and with a whole core hole. Its electron leaves the cell, the valence electrons relax, and the atoms and the other core electrons are held. The hole has no spin, and there is no spin–orbit coupling. Such an energy holds a constant of the PAW file, so only its shift is given, from a reference in the same supercell. Our own code aligns each cell with the perfect one by its far atoms' core levels, and takes out the potential of a charged defect's images, as Kumagai and Oba's point charges (Phys. Rev. B 89, 195205) in the crystal's calculated static permittivity. Bader charges are from critic2, with the smooth valence density summed in the whole density's basins, so they can differ from all-electron ones. The warm-ups start from neutral atoms' density, which in a charged cell draws a harmless warning from VASP's mixer (BRMIX).", "definitions": "A positive shift is to a higher binding energy. It's that between two peaks of one sample, with one Fermi level, in the limit of few defects. A defect that moves the Fermi level also moves all the peaks together, which isn't counted. A charged defect's own potential is counted, with no screening by free carriers or by a nearby defect of the other sign. The initial-state part is from the Kohn–Sham core level in the ground state, and the screening part is the rest, which is negative where the electrons screen the hole better than at the reference. The final state is the one that an SCF with a closed shell reached, and there are no satellites, widths or intensities. Few atoms lie beside a dilute defect, so a shift doesn't show that its peak could be seen. A small v is a vacancy.", "lab_check": "This method missed its lab check, whose mark was a mean miss of 25%. On 36 shifts of a host's atom with one or two known bonds changed, r²SCAN's mean miss was 0.63 eV, or 56% of the measured shifts' mean size (59% in HSE06 and 52% in PBEsol). Of the 34 that were measured at 0.3 eV or more, it gave 33 the right sign and 1 almost no shift, but it gave the smaller shift of Si–H in silicon the wrong sign. All are lines of O, C, Si, Ge or As, so no metal's line was checked, and none was measured at a lone defect in a bulk crystal. They are of the same bond at a surface, at an interface or in a film, where its strain, screening and charge differ. Our shift was too large in 13 of the 14 where our defect was charged (mostly O–H), and too small in 15 of the 22 where it was neutral. On 6 shifts between two forms of a guest, mostly in heavily doped or implanted samples, r²SCAN's mean miss was 2.55 eV (89%), with every sign right. Most of that miss is from two shifts in SiO₂ between forms of opposite charge, which it made about 2.5 times too large.", "known_error": "In our tests in r²SCAN, a cell about twice as large moved 35 shifts at 16 charged defects by a mean 0.02 eV (1.5% of their mean size) and at most 0.08, and 12 shifts at 6 neutral ones by a mean 0.04 eV (6%) and at most 0.15, at a deep defect in silicon. A cutoff of 600 eV with harder PAW files for the light elements moved 20 shifts by a mean 0.01 eV (0.7%). Like atoms' core levels in the perfect cells differ by up to 0.04 eV, and mostly by under 0.01, so a shift of under 0.1 eV means little. Searching 47 defects again, with three times the random moves, found a state that was over 0.1 eV lower at 5 of their 154 stable charges (3%), all in oxides.", "notes": ["In our tests on a few gas molecules, the frozen core of this PAW file for P made P 2p shifts about 8% larger than all-electron ΔSCF's in PySCF.", "In our tests on a few gas molecules, the frozen core of this PAW file for Si made Si 2p shifts about 10% larger than all-electron ΔSCF's in PySCF with bonds to F or Cl, and about 20% with bonds to O."], "lines": [{"line": "P 2p", "atom": "P1", "which": "the defect's own P", "neighbours_in_r²SCAN": "2 Si at 2.09 to 2.10 Å", "Bader_charge_in_r²SCAN_e": -1.73, "against": "the line of P_Si(+1) in the same crystal", "shift_eV": {"r²SCAN": -10.75, "HSE06": -10.83, "PBEsol": -10.04}, "agreement_between_methods": "The three methods agree on the sign. They span 0.79 eV, or 7% of their mean size.", "parts_in_r²SCAN_eV": {"initial_state": -9.62, "screening": -1.13}, "alignment_and_images_included_in_r²SCAN_eV": -1.38, "reference_sites_in_r²SCAN": [{"neighbours": "4 O at 1.53 Å", "Bader_charge_e": 3.82}]}, {"line": "Si 2p", "atom": "Si3", "which": "the Si whose bonds the defect changes most, or one of several such, which is on or near a site of its own, 2.1 Å from the nearest part of the defect", "neighbours_in_r²SCAN": "3 O at 1.64 to 1.66 Å and 1 P at 2.10 Å", "Bader_charge_in_r²SCAN_e": 2.94, "against": "the line of Si in the perfect crystal", "shift_eV": {"r²SCAN": -2.33, "HSE06": -2.31, "PBEsol": -2.23}, "agreement_between_methods": "The three methods agree on the sign. They span 0.10 eV, or 4% of their mean size.", "parts_in_r²SCAN_eV": {"initial_state": -1.67, "screening": -0.66}, "alignment_and_images_included_in_r²SCAN_eV": -0.64, "reference_sites_in_r²SCAN": [{"neighbours": "4 O at 1.61 to 1.62 Å", "Bader_charge_e": 3.23}]}, {"line": "O 1s", "atom": "O4", "which": "of the O at and around the defect, the one with the largest initial-state shift, which is on or near a site of its own, 3.0 Å from the nearest part of the defect", "neighbours_in_r²SCAN": "2 Si at 1.59 to 1.64 Å", "Bader_charge_in_r²SCAN_e": -1.63, "against": "the line of O in the perfect crystal", "shift_eV": {"r²SCAN": -1.48, "HSE06": -1.48, "PBEsol": -1.44}, "agreement_between_methods": "The three methods agree on the sign. They span 0.04 eV, or 3% of their mean size.", "parts_in_r²SCAN_eV": {"initial_state": -1.28, "screening": -0.2}, "alignment_and_images_included_in_r²SCAN_eV": -0.62, "reference_sites_in_r²SCAN": [{"neighbours": "2 Si at 1.61 to 1.62 Å", "Bader_charge_e": -1.62}]}], "structure_in_r²SCAN": {"shape": "One P lies 0.75 Å from a 2-fold site of O, with 2 Si at 2.09 to 2.10 Å.", "largest_force_eV_per_Å": 0.03, "triplet_above_the_closed_shell_at_this_structure_and_k_point_eV": 3.89, "nearest_and_most_shifted_atoms": {"columns": "atom, x, y and z (Å from the defect's middle), Bader charge (e), and initial-state shift (eV; O 1s, P 2p and Si 2p) from its own site in the perfect crystal, or for one of the defect's own atoms from its reference", "rows": ["P1 0.000 0.000 0.000 -1.73 -9.62", "Si2 -1.827 0.919 0.423 +2.96 -1.76", "Si3 0.927 1.178 -1.468 +2.94 -1.67", "O4 -2.769 -0.277 1.033 -1.63 -1.28", "O5 2.480 1.438 -0.948 -1.63 -1.15", "O6 2.826 -0.477 1.027 -1.62 -0.88", "Si7 1.846 -1.107 2.160 +3.23 -0.71", "O8 0.993 -2.386 1.634 -1.63 -0.82", "O9 1.087 0.315 -2.876 -1.63 -1.23", "O10 -0.233 -3.007 -0.708 -1.63 -0.80", "O11 0.927 -0.069 2.979 -1.63 -0.98", "O12 -1.816 2.092 1.580 -1.63 -1.23", "O13 -2.709 1.562 -0.803 -1.62 -1.19", "O14 0.317 2.612 -1.983 -1.62 -1.01", "Si15 3.296 0.915 0.348 +3.22 -0.82", "O16 -2.212 -1.726 -2.009 -1.62 -0.75"]}, "references": {"P_Si(+1)": "One P lies on a 4-fold site of Si, with 4 O at 1.53 Å."}, "primitive_cell_Å": ["4.9192 0.0000 0.0000", "-2.4596 4.2602 0.0000", "0.0000 0.0000 5.4160"], "supercell_matrix": [[-2, 1, 0], [-2, -3, 0], [2, 1, 2]], "nearest_image_Å": 13}, "run_times": ["r²SCAN relaxation in VASP, with core levels, a triplet's single point and Bader charges, 2 runs (144 atoms): 908 to 1,030 s each on 16 vCPUs (AMD EPYC).", "r²SCAN relaxation of the perfect cell in VASP, with core levels and Bader charges (144 atoms): 271 s on 16 vCPUs (Intel Xeon).", "r²SCAN single point in VASP, and its Bader charges in critic2, 3 runs (144 atoms): 191 to 270 s each on 16 vCPUs (AMD EPYC, Intel Xeon).", "r²SCAN single points without a core hole and with each, in VASP, from a semilocal warm-up, 4 runs (144 atoms): 248 to 458 s each on 16 vCPUs (AMD EPYC, Intel Xeon).", "HSE06 single point without a core hole, in VASP, from a semilocal warm-up, 3 runs (144 atoms): 442 to 608 s each on 16 vCPUs (AMD EPYC, Intel Xeon).", "HSE06 single point with a core hole, in VASP, from a semilocal warm-up, 6 runs (144 atoms): 491 to 1,044 s each on 16 vCPUs (AMD EPYC).", "PBEsol single points without a core hole and with each, in VASP, from a semilocal warm-up, 4 runs (144 atoms): 152 to 293 s each on 16 vCPUs (AMD EPYC, Intel Xeon).", "PBEsol single point without a core hole, in VASP, from a semilocal warm-up (144 atoms): 74 s on 16 vCPUs (Intel Xeon)."]}